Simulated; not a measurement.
{"reaction": "SiH3(SiMe3) → SiH3 + SiMe3", "what": "Loss of SiMe3 from (trimethylsilyl)silane as a radical, in the gas", "ligands": {"SiMe3": "trimethylsilyl"}, "about": "Each species is calculated as one uncharged molecule in vacuum, in its lowest form found, whatever its form in a real solid, liquid or vapour. Molecules are chosen to fill series, and some have never been made.", "series": ["Loss of SiMe3 from MH3(SiMe3) as a radical, in the gas", "Loss of X from SiH3X as a radical, in the gas", "Loss of SiMe3 from Si(SiMe3)Z3 as a radical, in the gas"], "method": {"program": "The DFT code, in Gaussian basis sets, with all electrons and scalar relativity (X2C).", "structures": "Shapes, conformers and spins were searched with the learned potential OrbMol-v2. The lowest few of each spin were then relaxed in PBE0-D3(BJ), which also gave the harmonic vibrations. That used x2c-TZVPPall on C and H, and the energies' basis on other atoms.", "energies": "Single points on those structures, each with a search for lower electronic states, in x2c-TZVPPall (quadruple zeta from K on) with added diffuse functions, and with no counterpoise correction. Open shells are unrestricted, and so is a singlet where that lowers it. Each species has the spin that is lowest in ωB97M-V, which is the main method. ωB97M(2) is a double hybrid.", "CCSD(T)": "On restricted Hartree–Fock orbitals, in x2c-TZVPPall, plus MP2's change on going to x2c-QZVPPall with added diffuse functions. Hf to Hg instead have cc-pwCVTZ-PP and cc-pwCVQZ-PP, with core potentials. The valence is correlated, with any shells just under it, and the rest is frozen. It isn't extrapolated to a complete basis.", "thermal_terms": "An ideal gas at 1 bar, of rigid rotors with PBE0-D3(BJ)'s unscaled harmonic vibrations. The entropy of modes under about 100 cm⁻¹ is damped by Grimme's formula. Only one conformer counts, so entropies and free energies of floppy molecules are rough. All the methods share these terms, and the spin–orbit shift.", "charges_and_bond_orders": "Intrinsic charges and spin populations come from the DFT code's own form of intrinsic atomic orbitals, and bond orders are Wiberg–Mayer indices in similar orbitals.", "spin_orbit_coupling": "Only degenerate radicals' first-order lowering is counted, from their PBE0 orbitals, or for a free atom from the DFT code's built-in PBE atom."}, "check_against_measurements": "On 36 measured main-group bond enthalpies (nearly all to H, halogens or alkyls, and none of them to Ga or In), ωB97M-V is off by a mean of 10 kJ/mol (3.1%), and passes the marks that were set beforehand. Its changes between like molecules are 18% off, and 40 of the 40 clear ones have the right sign. The other methods' mean errors are PBE0-D3(BJ) 4.7% on 39, r²SCAN-D4 5.4% on 39, ωB97M(2) 3.3%, CCSD(T) 3.3% on 38. Cases that the two ωB97M functionals were probably fitted to don't count for those.", "check_of_the_search": "Of 139 random reactions that were searched again, with 2.5 times the effort and other random starts, 0 of 263 species and 2 of 32 saddles came out over 4 kJ/mol lower. The largest fall in a barrier was 41 kJ/mol (13%). The reaction enthalpies moved by a mean of 0.1 kJ/mol (0.04%). That leaves out 1 whose repeat hadn't ended.", "products_less_reactants": {"enthalpy_at_298_K_kJ_per_mol": {"ωB97M-V": 333.3, "PBE0-D3(BJ)": 317.0, "r²SCAN-D4": 303.3, "ωB97M(2)": 329.4, "CCSD(T)": 325.8}, "agreement": "The 5 values agree on its sign. They span 30 kJ/mol, or 9% of ωB97M-V's.", "its_parts_kJ_per_mol": {"ωB97M-V electronic energy": 343.0, "spin–orbit shift": 0.0, "PBE0-D3(BJ) zero-point energy": -12.5, "heating to 298 K": 2.8}, "PBE0-D3(BJ)_entropy_at_298_K_J_per_mol_K": 163, "ωB97M-V_Gibbs_energy_at_1_bar_kJ_per_mol": {"298 K": 285, "500 K": 251, "700 K": 219}, "D3(BJ)_dispersion's_part_of_PBE0's_value_kJ_per_mol": 9.9}, "the_broken_bond_in_PBE0-D3(BJ)": {"ligand": "SiMe3", "distances_Å": {"Si–Si": 2.347}, "bond_order": 0.94, "relaxed_force_constant_N_per_m": 164, "ligand's_intrinsic_charge_e": 0.07, "electronic_energy_to_part_the_unrelaxed_fragments_kJ_per_mol": 328, "their_relaxation_afterwards_kJ_per_mol": {"the rest": -3, "the ligand": 0}}, "ceilings_on_the_rate": {"method": "A rough ceiling, as no path was searched: the equilibrium constant, times the rate at which the two products would rejoin if every collision of hard spheres 5 Å across did so, and at most kT/h. A barrier to rejoining, a change of spin or the need to line up makes the real rate lower, perhaps by powers of ten. It's the forward rate alone, in the high-pressure limit, so a small molecule at a reactor's pressure can be far slower, and a surface far faster. The rates aren't checked against measurements, and an error of 10 kJ/mol changes one 8-fold at 300 °C. The methods share their entropies, whose error can be tenfold too, and isn't in the spread.", "200 °C": {"log10_of_the_rate_per_s": {"ωB97M-V": -18.3, "PBE0-D3(BJ)": -16.5, "r²SCAN-D4": -15.0, "ωB97M(2)": -17.9, "CCSD(T)": -17.5}, "spread_across_methods_in_powers_of_ten": 3.3, "in_ωB97M-V": {"set_by": "the products' parting", "ΔH_kJ_per_mol": 332, "log10_of_the_prefactor_of_exp(−ΔH/RT)_per_s": 18.3}}, "300 °C": {"log10_of_the_rate_per_s": {"ωB97M-V": -11.9, "PBE0-D3(BJ)": -10.4, "r²SCAN-D4": -9.2, "ωB97M(2)": -11.6, "CCSD(T)": -11.2}, "spread_across_methods_in_powers_of_ten": 2.7, "in_ωB97M-V": {"set_by": "the products' parting", "ΔH_kJ_per_mol": 331, "log10_of_the_prefactor_of_exp(−ΔH/RT)_per_s": 18.2}}, "400 °C": {"log10_of_the_rate_per_s": {"ωB97M-V": -7.5, "PBE0-D3(BJ)": -6.2, "r²SCAN-D4": -5.1, "ωB97M(2)": -7.2, "CCSD(T)": -6.9}, "spread_across_methods_in_powers_of_ten": 2.3, "in_ωB97M-V": {"set_by": "the products' parting", "ΔH_kJ_per_mol": 329, "log10_of_the_prefactor_of_exp(−ΔH/RT)_per_s": 18.1}}}, "species": [{"species": "SiH3(SiMe3)", "name": "(trimethylsilyl)silane", "formula": "C3H12Si2", "spin": "singlet", "starts_relaxed": {"by the learned potential": 16, "by DFT, until clearly higher": 1}, "in_PBE0-D3(BJ)": {"bonds_to_the_centre": [{"ligand": "H", "count": 3, "distances_Å": {"Si–H": 1.491}, "bond_order": 0.97, "relaxed_force_constant_N_per_m": 274, "ligand's_intrinsic_charge_e": -0.11}, {"ligand": "SiMe3", "count": 1, "distances_Å": {"Si–Si": 2.347}, "bond_order": 0.94, "relaxed_force_constant_N_per_m": 164, "ligand's_intrinsic_charge_e": 0.07}], "angles_degrees": {"H–Si–H": [107], "H–Si–Si": [111]}, "centre's_charge_e": {"intrinsic": 0.24}, "dipole_moment_D": 1.29, "highest_filled_level_eV": -7.51, "orbital_gap_eV": 7.21, "zero_point_energy_kJ_per_mol": 355.3, "entropy_at_298_K_J_per_mol_K": 391, "strongest_harmonic_infrared_bands_[cm⁻¹,km/mol]": [[840, 366], [858, 91], [940, 91], [2191, 178], [2195, 105]], "atoms_Å": "Si 0.000 0.000 0.000; H -0.225 -1.430 -0.357; H -1.245 0.748 -0.337; H 1.085 0.517 -0.882; C -0.847 -0.421 3.324; Si 0.556 0.242 2.267; C 2.128 -0.721 2.624; C 0.828 2.062 2.642; H -1.027 -1.479 3.124; H -1.776 0.120 3.134; H -0.607 -0.316 4.385; H 1.998 -1.784 2.412; H 2.962 -0.357 2.020; H 2.406 -0.620 3.676; H 1.638 2.474 2.038; H 1.089 2.200 3.694; H -0.072 2.647 2.440"}}, {"species": "SiH3", "name": "silyl radical", "formula": "H3Si", "spin": "doublet", "⟨S²⟩_in_ωB97M-V": 0.751, "starts_relaxed": {"by the learned potential": 16, "by DFT, until clearly higher": 3}, "in_PBE0-D3(BJ)": {"bonds_to_the_centre": [{"ligand": "H", "count": 3, "distances_Å": {"Si–H": 1.485}, "bond_order": 0.98, "relaxed_force_constant_N_per_m": 282, "ligand's_intrinsic_charge_e": -0.1}], "angles_degrees": {"H–Si–H": [111]}, "centre's_charge_e": {"intrinsic": 0.3, "Bader": 2.0}, "centre's_intrinsic_spin_population": 1.01, "dipole_moment_D": 0.01, "highest_filled_level_eV": -6.4, "orbital_gap_eV": 3.84, "zero_point_energy_kJ_per_mol": 55.4, "entropy_at_298_K_J_per_mol_K": 217, "strongest_harmonic_infrared_bands_[cm⁻¹,km/mol]": [[746, 54], [925, 114], [2195, 7], [2235, 209]], "atoms_Å": "Si 0.000 0.000 0.000; H 1.078 -0.775 -0.666; H 0.330 1.447 0.047; H -0.283 -0.531 1.358"}}, {"species": "SiMe3", "name": "trimethylsilyl radical", "formula": "C3H9Si", "smiles": "C[Si](C)C", "spin": "doublet", "⟨S²⟩_in_ωB97M-V": 0.751}], "run_times": ["search over shapes, conformers and spins, with the learned potential OrbMol-v2, 3 runs (4 to 17 atoms): 11 to 22 s each on 4 vCPUs (AMD EPYC).", "PBE0-D3(BJ) relaxations and vibrations, in the DFT code (17 atoms): 65 s on 8 vCPUs (AMD EPYC).", "single points in four functionals, with PBE0's charges and bond orders, in the DFT code (17 atoms): 58 s on 8 vCPUs (AMD EPYC).", "PBE0-D3(BJ) relaxations and vibrations, in the DFT code, 2 runs (4 to 13 atoms): 10 to 36 s each on 4 vCPUs (AMD EPYC).", "single points in four functionals, with PBE0's charges and bond orders, in the DFT code, 2 runs (4 to 13 atoms): 11 to 38 s each on 4 vCPUs (AMD EPYC).", "CCSD(T) in a triple-zeta basis, and MP2 in a quadruple-zeta one, in the DFT code, 2 runs (13 to 17 atoms): 49 to 156 s each on 16 vCPUs (AMD EPYC, Intel Xeon).", "CCSD(T) in a triple-zeta basis, and MP2 in a quadruple-zeta one, in the DFT code (4 atoms): 4 s on 4 vCPUs (AMD EPYC).", "PBE0-D3(BJ) single points of the two unrelaxed fragments, in the DFT code (4 atoms): 6 s on 4 vCPUs (AMD EPYC)."]}